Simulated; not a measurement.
{"material": "amorphous SiO₂/largely crystalline HfO₂ with an oxide layer of W, at 10.9×10¹⁴ cations/cm²", "family": "thinner and thicker dipole layers between amorphous silica and largely crystalline hafnia", "design": {"dopant": "W", "codopant": null, "share": 50, "cations": 12}, "added_cations_1e14_per_cm2": {"W": 10.88}, "method": "Learned potentials made this structure. NEP89 quenched the two films, and PET-MAD relaxed them, and then, with every mass set to 25 u, melted the middle of the stack at 5000 K, held it at 3200 K for 4.5 ps, cooled it to 1400 K in 9 ps and then to 100 K, and relaxed it. r²SCAN at 500 eV (PAW, Γ point, dipole correction) then relaxed it for up to 12 steps, towards 0.12 eV/Å. Atoms tagged 0 stayed where the potentials put them, and those tagged 2 moved as one body. The undoped stacks' and crystalline oxides' values were calculated beforehand in the DFT code, with the same PAW files. A threshold shift is the vacuum step of a blank, which is the same stack with a layer of HfO₂, less this stack's. Each film's order is measured by the strongest Bragg peak of its outermost 12 cations, which is 1 in a perfect crystal. With only that many atoms, even a glass has a sizeable peak by chance. They are mostly atoms that are held during the melt, so either film can be less ordered nearer the layer. A cell counts only if a chain of bonds to oxygen joins the silica to the hafnia. By our own rule, a bond is within 1.25 times the sum of two covalent radii, or 3.1 Å for Ag, Cd, Hg, Tl, Pb, Bi and Po. This test wasn't applied to the blank's cells, or to those of the check against measurements. The blank's layer has as many cations as this one. What HSE06 adds to the blank is taken from a blank with eight.", "check_against_measurements": "At this dose the method failed its check. With La, Al and Y, mean shifts from the blank were 0.37 V off, where predicting no shift gives 0.29, though the three came out in the measured order. From the stack with no layer, which wasn't the check's zero, they were 0.20 V off. The measured values were interpolated or scaled from other doses, and the other elements and quantities are unchecked at this one. No measured shift was compared for W.", "limits": "There is no silicon channel, gate metal or fixed charge, and the layer was put at the interface by hand. The potentials have no explicit long-range electrostatics. PET-MAD's energies favour large dipoles more than r²SCAN's do, so it probably exaggerates differences between layers. The slab's free faces can set its gap. The melt's height is fixed by an assumed volume for each oxide, which the added thickness mostly repeats.", "zero_of_the_shifts": "The blank only adds HfO₂ to HfO₂, which should shift nothing, yet its vacuum step lies 0.41 ± 0.05 V from that of the stack with no layer, for an unknown cause. So the zero of these shifts is unsure by about that much, and those from the blank were mostly more negative than the measured ones. This layer's mean shift is negative from the blank and positive from the stack with no layer, so the calculation doesn't show which way it moves a threshold.", "threshold_shift_of_all_cells_V": {"mean": -0.392, "standard_error": 0.086, "cells": 108, "mean_from_the_stack_with_no_layer": 0.01}, "r2SCAN": {"vacuum_step_hafnia_less_silica_eV": -2.991, "slab_gap_eV": 1.645, "highest_filled_state_shares": {"O": 0.95, "Si": 0.05, "Hf": 0.0, "W": 0.0}, "lowest_empty_state_shares": {"O": 0.37, "Si": 0.0, "Hf": 0.05, "W": 0.59}, "threshold_shift_V": 1.533, "largest_force_left_eV_per_angstrom": 0.12, "dopants": {"W": {"effective_coordination_number": 4.37, "oxygen_bond_angstrom": 1.826, "share_of_its_oxygens_on_Si": 0.21, "share_of_its_oxygens_on_Hf": 0.4}}, "strongest_Bragg_peak_of_the_outermost": {"Hf": 1.0, "Si": 0.47}, "fewest_bonds_to_cut_to_part_the_films": 6, "Si_O_Si_bridges": 43, "oxygens_on_one_Si": 11, "O_O_bonds": 0}, "structure_from_the_learned_potentials": {"cell_angstrom": [10.5, 10.5, 33.0], "elements": "O O O O O O O O O Si O O Si Si O Si Si Si O O O O O O O Si O O O O O Si O O O O O O O O O O Si Si Si O Si O O O Si O O O Si Si O O Si Si Si O Si O Si Si O O Si O Si Si O Hf O O O O O O O Hf Hf O O O Hf Hf O Hf O O O Hf Hf O Hf O O O Hf O O O O O O Hf O O O O Hf O O Hf O Hf Hf O O O O Hf O Hf O O O O O Hf O Hf Hf O Hf Hf O Hf O Hf O O O O O O O O O O O W W O O W W W W O O O O O O O O W O W O O O O O O O W O W O O W O O O O O O W", "tags": "100100010010101110101101110110001101111000110010000000101110111110110000222121121221112121122211111112121211212221111122122112111222221221222122111111111111111111111111111111111111111111111111", "positions_angstrom": [[2.92, 1.631, 10.493], [7.977, 2.748, 6.995], [0.426, 9.484, 7.578], [0.274, 2.409, 20.184], [2.584, 2.646, 5.868], [4.185, 0.449, 6.329], [9.515, 9.741, 5.391], [1.509, 5.756, 9.914], [2.039, 4.202, 7.894], [7.746, 1.691, 8.191], [10.201, 10.173, 12.365], [6.371, 1.012, 7.734], [2.106, 0.617, 9.525], [0.568, 9.525, 5.951], [1.687, 3.386, 15.872], [5.278, 4.968, 9.83], [1.461, 5.271, 11.454], [9.56, 9.828, 8.366], [5.22, 10.146, 10.679], [1.297, 8.131, 5.454], [8.569, 6.174, 10.208], [2.959, 9.785, 9.32], [8.597, 4.931, 5.754], [9.899, 7.845, 11.826], [7.637, 2.233, 9.745], [3.438, 2.893, 11.302], [0.085, 3.268, 6.366], [7.94, 6.192, 12.647], [5.752, 5.924, 11.082], [8.351, 9.051, 7.61], [9.152, 0.88, 8.195], [5.559, 10.349, 6.987], [5.77, 4.801, 17.433], [2.163, 3.841, 11.625], [2.138, 6.81, 7.63], [0.69, 0.238, 10.149], [9.526, 9.074, 9.789], [6.752, 2.496, 12.344], [4.079, 2.428, 12.737], [9.245, 4.48, 8.338], [2.243, 1.184, 8.02], [7.773, 6.522, 7.705], [9.244, 6.418, 11.659], [2.872, 7.832, 11.626], [9.147, 3.828, 6.83], [1.614, 5.299, 5.571], [4.951, 6.197, 17.428], [8.038, 7.598, 5.368], [1.598, 0.23, 5.618], [6.657, 4.666, 8.965], [1.607, 3.85, 6.376], [4.051, 5.562, 8.888], [10.165, 6.702, 6.734], [6.602, 9.758, 5.847], [7.801, 1.842, 11.319], [1.216, 6.734, 6.295], [4.584, 1.382, 15.199], [5.488, 6.676, 13.637], [4.397, 9.237, 9.622], [2.69, 1.112, 6.451], [6.458, 6.746, 12.287], [5.636, 10.345, 17.989], [0.075, 9.239, 11.037], [4.011, 7.86, 10.451], [6.324, 9.914, 11.824], [8.066, 5.465, 8.885], [4.617, 3.635, 10.476], [9.304, 2.143, 11.946], [8.619, 6.443, 6.332], [5.19, 9.317, 8.219], [2.451, 5.576, 8.642], [8.099, 9.102, 5.998], [5.588, 3.856, 25.814], [4.118, 7.357, 27.202], [2.822, 2.11, 27.577], [6.826, 1.786, 23.853], [5.264, 9.106, 27.627], [7.022, 5.66, 23.992], [6.611, 7.276, 22.071], [8.117, 3.858, 25.624], [1.41, 1.587, 13.215], [6.704, 5.606, 26.105], [1.453, 2.109, 26.102], [7.373, 0.058, 21.778], [4.842, 0.535, 22.071], [7.487, 9.453, 16.262], [1.455, 9.108, 26.099], [8.527, 4.15, 23.615], [0.016, 2.106, 27.628], [3.259, 0.2, 23.537], [5.954, 4.99, 20.17], [2.823, 9.111, 27.574], [2.821, 5.612, 27.576], [4.118, 0.356, 27.204], [0.688, 2.021, 22.246], [9.604, 9.091, 23.876], [2.946, 3.91, 23.51], [4.259, 8.676, 20.449], [9.464, 5.782, 23.221], [1.748, 2.071, 24.021], [5.74, 5.447, 22.264], [2.868, 7.358, 25.617], [1.806, 9.05, 23.986], [5.262, 5.606, 27.627], [2.165, 7.433, 14.923], [8.072, 5.609, 27.581], [8.245, 4.48, 15.833], [8.702, 9.731, 20.336], [0.338, 3.859, 25.815], [6.986, 9.188, 23.857], [0.339, 7.359, 25.814], [0.016, 9.108, 27.627], [9.368, 7.358, 27.207], [8.528, 1.055, 19.311], [9.476, 2.369, 23.356], [5.862, 9.164, 21.889], [3.792, 6.149, 21.439], [0.52, 9.142, 22.314], [4.116, 3.856, 27.205], [8.118, 0.358, 25.623], [8.401, 3.829, 19.709], [8.074, 2.11, 27.582], [8.119, 7.357, 25.623], [9.481, 9.558, 16.303], [1.786, 5.613, 24.0], [6.705, 2.108, 26.107], [6.016, 7.427, 17.572], [4.262, 2.095, 23.796], [4.269, 8.869, 23.236], [2.867, 0.358, 25.618], [5.59, 0.358, 25.815], [9.37, 0.356, 27.206], [0.339, 0.358, 25.811], [1.453, 5.61, 26.101], [2.996, 7.172, 23.503], [5.264, 2.107, 27.632], [6.706, 9.108, 26.104], [8.433, 0.286, 23.515], [5.592, 7.357, 25.814], [9.368, 3.857, 27.209], [8.073, 9.11, 27.58], [8.314, 7.436, 23.404], [2.865, 3.858, 25.62], [0.015, 5.608, 27.629], [1.892, 0.318, 22.094], [4.53, 3.657, 22.067], [0.35, 5.389, 14.483], [2.777, 9.945, 18.465], [1.609, 8.68, 11.229], [9.827, 0.322, 21.959], [0.218, 0.174, 17.593], [6.798, 2.672, 17.746], [0.257, 5.68, 16.898], [10.261, 1.223, 13.281], [5.461, 1.89, 13.823], [6.06, 2.232, 20.552], [10.41, 5.282, 11.893], [6.824, 3.483, 15.995], [4.122, 7.563, 14.548], [3.191, 7.314, 20.18], [6.748, 9.074, 17.919], [9.638, 7.854, 15.071], [6.987, 3.756, 22.365], [0.371, 9.59, 20.11], [4.344, 5.617, 23.744], [7.195, 1.982, 15.082], [5.78, 0.146, 13.194], [4.781, 8.877, 15.359], [8.711, 9.09, 18.33], [9.41, 2.58, 19.071], [5.592, 3.845, 14.721], [5.636, 2.208, 22.438], [6.59, 8.337, 11.995], [9.927, 3.037, 17.365], [4.174, 6.324, 16.023], [6.834, 8.955, 19.907], [9.219, 8.198, 21.61], [2.464, 6.348, 12.175], [3.977, 6.418, 18.721], [5.794, 3.488, 19.185], [0.672, 8.316, 16.944], [0.084, 3.906, 15.768], [9.831, 0.335, 14.879], [1.713, 3.666, 22.026], [0.554, 6.866, 15.543], [1.956, 7.745, 21.74], [7.654, 0.209, 11.401], [4.135, 3.258, 18.949], [3.59, 8.439, 12.982], [9.904, 2.858, 14.512], [1.667, 7.551, 19.193], [1.18, 9.376, 18.469]]}, "structure_after_r2SCAN": {"cell_angstrom": [10.5, 10.5, 33.0], "elements": "O O O O O O O O O Si O O Si Si O Si Si Si O O O O O O O Si O O O O O Si O O O O O O O O O O Si Si Si O Si O O O Si O O O Si Si O O Si Si Si O Si O Si Si O O Si O Si Si O Hf O O O O O O O Hf Hf O O O Hf Hf O Hf O O O Hf Hf O Hf O O O Hf O O O O O O Hf O O O O Hf O O Hf O Hf Hf O O O O Hf O Hf O O O O O Hf O Hf Hf O Hf Hf O Hf O Hf O O O O O O O O O O O W W O O W W W W O O O O O O O O W O W O O O O O O O W O W O O W O O O O O O W", "tags": "100100010010101110101101110110001101111000110010000000101110111110110000222121121221112121122211111112121211212221111122122112111222221221222122111111111111111111111111111111111111111111111111", "positions_angstrom": [[2.967, 1.685, 10.462], [7.977, 2.748, 6.995], [0.426, 9.484, 7.578], [0.618, 2.197, 19.969], [2.584, 2.646, 5.868], [4.185, 0.449, 6.329], [9.515, 9.741, 5.391], [1.541, 5.763, 9.934], [2.039, 4.202, 7.894], [7.746, 1.691, 8.191], [10.13, 10.164, 12.379], [6.371, 1.012, 7.734], [2.129, 0.648, 9.532], [0.568, 9.525, 5.951], [1.892, 3.707, 15.723], [5.29, 4.997, 9.827], [1.503, 5.292, 11.472], [9.56, 9.828, 8.366], [5.236, 10.146, 10.683], [1.297, 8.131, 5.454], [8.592, 6.17, 10.202], [2.967, 9.804, 9.353], [8.597, 4.931, 5.754], [9.997, 7.82, 11.79], [7.639, 2.265, 9.729], [3.47, 2.916, 11.319], [0.085, 3.268, 6.366], [8.009, 6.215, 12.637], [5.797, 5.972, 11.059], [8.351, 9.051, 7.61], [9.152, 0.88, 8.195], [5.559, 10.349, 6.987], [6.018, 4.726, 17.306], [2.222, 3.875, 11.693], [2.138, 6.81, 7.63], [0.733, 0.275, 10.209], [9.568, 9.106, 9.802], [6.817, 2.548, 12.307], [4.116, 2.411, 12.756], [9.245, 4.48, 8.338], [2.243, 1.184, 8.02], [7.773, 6.522, 7.705], [9.303, 6.411, 11.634], [2.918, 7.87, 11.656], [9.147, 3.828, 6.83], [1.614, 5.299, 5.571], [5.171, 6.1, 17.332], [8.038, 7.598, 5.368], [1.598, 0.23, 5.618], [6.657, 4.666, 8.965], [1.607, 3.85, 6.376], [4.051, 5.562, 8.888], [10.165, 6.702, 6.734], [6.602, 9.758, 5.847], [7.859, 1.866, 11.279], [1.216, 6.734, 6.295], [4.927, 1.595, 15.297], [5.598, 6.663, 13.625], [4.405, 9.243, 9.622], [2.69, 1.112, 6.451], [6.534, 6.766, 12.26], [5.771, 10.249, 18.056], [0.126, 9.268, 11.047], [4.016, 7.865, 10.446], [6.363, 9.929, 11.802], [8.066, 5.465, 8.885], [4.653, 3.685, 10.536], [9.362, 2.181, 11.882], [8.619, 6.443, 6.332], [5.19, 9.317, 8.219], [2.451, 5.576, 8.642], [8.099, 9.102, 5.998], [5.964, 3.679, 25.625], [4.494, 7.18, 27.012], [3.199, 1.933, 27.387], [7.192, 1.642, 23.686], [5.641, 8.93, 27.438], [7.383, 5.498, 23.817], [6.974, 7.132, 21.924], [8.494, 3.681, 25.435], [1.53, 1.484, 13.011], [7.081, 5.43, 25.916], [1.83, 1.933, 25.912], [7.696, -0.072, 21.644], [5.183, 0.38, 21.922], [7.589, 9.61, 16.22], [1.831, 8.932, 25.91], [8.863, 3.985, 23.414], [0.392, 1.93, 27.439], [3.589, 0.051, 23.338], [6.284, 4.83, 20.024], [3.2, 8.934, 27.385], [3.198, 5.436, 27.386], [4.494, 0.18, 27.015], [1.039, 1.868, 22.024], [9.955, 8.93, 23.694], [3.298, 3.744, 23.325], [4.569, 8.668, 20.222], [9.802, 5.608, 22.994], [2.102, 1.88, 23.819], [6.069, 5.325, 22.092], [3.244, 7.182, 25.428], [2.146, 8.868, 23.773], [5.639, 5.429, 27.438], [2.314, 7.447, 14.919], [8.449, 5.432, 27.391], [8.479, 4.526, 15.72], [8.996, 9.62, 20.168], [0.714, 3.682, 25.626], [7.338, 9.027, 23.692], [0.715, 7.182, 25.625], [0.393, 8.931, 27.438], [9.745, 7.181, 27.018], [8.727, 0.968, 19.226], [9.844, 2.229, 23.16], [6.206, 9.015, 21.749], [4.252, 6.246, 21.382], [0.845, 8.996, 22.115], [4.493, 3.679, 27.016], [8.494, 0.181, 25.433], [8.828, 3.682, 19.601], [8.45, 1.933, 27.392], [8.496, 7.18, 25.433], [9.592, 9.727, 16.245], [2.135, 5.45, 23.802], [7.082, 1.932, 25.918], [6.201, 7.37, 17.479], [4.622, 1.942, 23.634], [4.595, 8.714, 23.058], [3.244, 0.182, 25.429], [5.966, 0.182, 25.626], [9.747, 0.18, 27.016], [0.716, 0.181, 25.622], [1.829, 5.433, 25.912], [3.354, 6.993, 23.278], [5.641, 1.93, 27.442], [7.082, 8.931, 25.915], [8.786, 0.142, 23.343], [5.968, 7.18, 25.624], [9.744, 3.681, 27.019], [8.45, 8.934, 27.39], [8.673, 7.27, 23.207], [3.242, 3.682, 25.431], [0.391, 5.432, 27.44], [2.232, 0.154, 21.887], [4.865, 3.516, 21.9], [0.351, 5.601, 14.41], [2.91, 10.535, 18.347], [1.674, 8.783, 11.36], [10.163, 0.176, 21.8], [0.251, 0.432, 17.612], [7.123, 2.617, 17.585], [0.43, 5.894, 16.876], [10.366, 1.256, 13.181], [5.579, 1.942, 13.744], [6.361, 2.089, 20.384], [10.446, 5.259, 11.887], [7.079, 3.476, 15.826], [4.25, 7.553, 14.535], [3.512, 7.312, 19.996], [6.919, 9.03, 17.835], [9.704, 8.022, 15.103], [7.309, 3.6, 22.191], [0.643, 9.503, 19.924], [4.689, 5.426, 23.608], [7.497, 2.011, 14.914], [5.835, 0.181, 13.18], [4.924, 8.856, 15.36], [8.911, 9.025, 18.176], [9.733, 2.413, 18.877], [5.859, 3.915, 14.578], [5.981, 2.066, 22.263], [6.654, 8.364, 11.995], [10.188, 3.089, 17.204], [4.319, 6.278, 15.986], [7.129, 8.813, 19.803], [9.544, 8.066, 21.423], [2.478, 6.391, 12.198], [4.249, 6.2, 18.685], [6.073, 3.352, 19.011], [0.936, 8.67, 16.743], [0.239, 4.05, 15.634], [9.999, 0.517, 14.853], [2.074, 3.506, 21.828], [0.649, 7.019, 15.507], [2.225, 7.558, 21.469], [7.681, 0.244, 11.377], [4.416, 3.118, 18.784], [3.717, 8.445, 12.984], [10.196, 2.982, 14.346], [2.268, 7.913, 18.827], [1.446, 9.688, 18.278]]}, "notes_on_the_results": {"note": "This is one small cell. Its step scatters from cell to cell by 0.6 to 1.2 V, depending on the layer, so only the mean of many is a prediction. A state's shares are as the DFT code divides it among the atoms, and another division would give other shares. In 25 of the 108 cells in the mean, cutting 3 bonds or fewer would part the two films. The other 83 have a mean shift of −0.36 ± 0.10 V."}, "run_times": ["melt and quench of 2 cells with the learned potential PET-MAD, 64 runs (192 atoms): 2,823 to 6,207 s each on 4 vCPUs (AMD EPYC, Intel Xeon).", "r²SCAN relaxation, 128 runs (192 atoms): 179 to 1,510 s each on 16 vCPUs (AMD EPYC, Intel Xeon).", "HSE06 single point, 4 runs (192 atoms): 663 to 1,367 s each on 16 vCPUs (AMD EPYC, Intel Xeon)."]}